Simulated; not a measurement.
{"material": "amorphous Al₃₉Zn₃₇Si₂₄ oxide", "family": "silicate glasses and oxynitrides", "design": {"base": "Al", "second": "Si", "second_percent": 24, "third": "Zn", "third_percent": 37, "fourth": null, "fourth_percent": 0, "nitrogen": 0}, "nominal_atomic_percent": {"Al": 16.02, "O": 58.93, "Si": 9.86, "Zn": 15.2}, "method": "One cell of this glass, which learned potentials quenched from the melt and DFT then relaxed. One cell's values scatter about the glass's. Springs kept the hot anions from pairing. So fast a quench leaves more disorder than a real glass has, and the composition may really crystallise or unmix. VASP then calculated the cells in r²SCAN+rVV10 at one k-point, without spin. A cell counts as relaxed if no force is over 0.15 eV/Å. A learned potential proposes how the ions follow a strain or a field, and directions in which it slides are pinned. That can leave one cell's modulus a fifth too high. The moduli are Voigt's averages, an upper bound. Neighbours are counted within 1.32 times the cation's usual distance to its three nearest anions, and their means are over the cations. The mean bond length averages each kind of bond's median. The formation energy is from the elements' crystals and molecules, whose runs had their own cutoff and k-meshes, with no correction. The electrons' responses are plain r²SCAN's. The spectrum is of independent electrons on a finer mesh, with the empty bands raised by HSE06's shift. Tauc's line is fitted where α is 30,000 to 200,000 per cm, and no gap is given where it ends well below the cells' lowest transitions. The index is at 633 nm, from ε∞ in a finite field, with that spectrum's dispersion.", "check_against_measurements": {"summary": "Against measurements on dense films and bulk glasses of oxides and oxynitrides, this method's mean error, and its root-mean-square error in a change, were: density 1% low and 5% (45 cases); Young's modulus 18% low and 21% (29 cases); index 1% high and 3% (34 cases); dielectric constant κ 3% low and 37% (76 cases); Tauc gap 13% low and 23% (31 cases, and 1 with no value). Over amorphous materials of all sorts, they were 1% high and 2% for 50 bond lengths, and 1% high and 13% for 53 coordination numbers. No formation energy or thermal conductivity was compared.", "properties": {"density": {"bar": "met", "least_change_taken_as_resolved": "12%"}, "Young's modulus": {"bar": "missed, with an error in a change of 21% (23% among films), against a bar of 11% and 64% for predicting no change", "least_change_taken_as_resolved": "26%"}, "refractive index": {"bar": "missed, with an error in a change of 4.1% among films, against a bar of 3.5% and 19% for predicting no change", "least_change_taken_as_resolved": "7%"}, "dielectric constant κ": {"bar": "missed, with an error in a change of 37% (45% among films), against a bar of 15% and 90% for predicting no change", "least_change_taken_as_resolved": "57%"}, "Tauc gap": {"bar": "missed, with an error in a change of 23%, against a bar of 9% and 39% for predicting no change", "least_change_taken_as_resolved": "26%"}, "mean bond length": {"bar": "missed, with an error in a change of 2.7% among films, against a bar of 2% and 22% for predicting no change", "least_change_taken_as_resolved": "4%"}, "mean coordination number": {"bar": "missed, with an error in a change of 13% (15% among films), against a bar of 10% and 69% for predicting no change", "least_change_taken_as_resolved": "17%"}}}, "atoms_in_the_cell": {"Al": 16, "O": 59, "Si": 10, "Zn": 15}, "density_g_per_cm3": 3.582, "youngs_modulus_gpa": 98.776, "mean_coordination": 4.146, "mean_bond_length_angstrom": 1.822, "formation_energy_ev_per_atom": -2.646, "static_dielectric_constant": 8.141, "refractive_index": 1.685, "bulk_modulus_gpa": 76.695, "shear_modulus_gpa": 38.424, "electronic_dielectric_constant": 2.79, "hse06_gap_between_levels_at_gamma_ev": 4.561, "failures": [], "structure_from_the_learned_potential": {"cubic_cell_side_angstrom": 10.701, "positions_angstrom": {"Al": [[5.619, 5.478, 7.672], [5.829, 4.204, 10.511], [2.288, 5.061, 4.359], [1.459, 6.746, 7.191], [7.025, 4.78, 4.113], [8.644, 8.46, 0.269], [5.508, 8.309, 0.58], [0.178, 0.714, 4.319], [4.64, 5.53, 2.359], [4.642, 9.966, 8.873], [0.072, 3.993, 0.759], [10.138, 6.814, 2.377], [2.823, 4.396, 0.278], [7.991, 1.899, 5.675], [7.071, 1.658, 8.828], [1.962, 1.32, 6.856]], "O": [[4.01, 1.312, 2.274], [8.454, 1.327, 9.958], [7.03, 8.087, 10.476], [5.453, 4.41, 3.431], [1.511, 1.416, 5.202], [9.293, 3.152, 1.275], [9.563, 10.072, 8.498], [5.861, 2.821, 9.444], [10.533, 5.648, 1.184], [5.443, 7.029, 1.848], [0.615, 4.426, 4.075], [0.903, 7.848, 2.219], [8.545, 8.418, 6.792], [6.721, 3.038, 1.334], [8.752, 7.679, 1.802], [9.916, 4.838, 6.212], [7.092, 0.394, 5.45], [7.6, 3.53, 5.142], [1.382, 6.267, 5.452], [5.953, 0.353, 8.628], [10.685, 9.703, 4.305], [8.043, 5.03, 2.679], [1.708, 3.532, 1.336], [6.969, 6.424, 4.623], [5.361, 7.089, 6.941], [4.448, 4.408, 0.953], [3.624, 8.002, 5.055], [1.493, 8.993, 9.977], [2.996, 7.447, 7.605], [3.045, 3.85, 5.253], [7.493, 4.943, 0.039], [7.254, 0.943, 2.888], [5.378, 9.845, 1.388], [9.339, 10.047, 0.48], [2.741, 3.446, 9.454], [3.305, 0.303, 9.577], [4.459, 9.577, 7.081], [0.61, 0.924, 2.595], [0.239, 7.908, 7.392], [5.148, 4.114, 6.772], [1.516, 5.263, 8.014], [4.523, 8.502, 9.833], [7.91, 2.28, 7.413], [0.552, 0.753, 9.961], [5.226, 10.258, 3.909], [9.61, 1.682, 5.066], [9.295, 7.68, 9.443], [7.636, 9.065, 3.895], [2.962, 9.585, 2.555], [1.644, 10.577, 7.722], [9.833, 6.727, 4.153], [5.196, 5.504, 9.356], [7.395, 5.68, 7.74], [0.135, 3.826, 9.734], [2.527, 6.072, 10.66], [5.057, 2.082, 4.945], [3.082, 5.916, 3.084], [3.668, 1.906, 7.021], [1.044, 2.72, 7.475]], "Si": [[1.736, 10.43, 9.33], [9.703, 0.243, 9.862], [4.264, 3.08, 5.932], [9.619, 8.502, 8.035], [1.303, 3.825, 8.652], [4.086, 8.054, 6.544], [10.606, 5.601, 4.995], [6.884, 10.472, 3.937], [7.976, 4.109, 1.382], [4.342, 10.41, 2.485]], "Zn": [[7.152, 7.391, 2.94], [4.117, 2.077, 8.996], [8.107, 1.389, 1.249], [2.735, 7.859, 3.392], [5.532, 2.455, 2.967], [9.292, 8.695, 4.966], [7.225, 7.197, 6.284], [2.167, 1.858, 2.147], [3.682, 6.833, 9.374], [7.656, 6.455, 9.517], [1.303, 7.428, 0.346], [0.221, 3.045, 5.646], [5.094, 0.365, 5.955], [0.829, 9.735, 2.426], [8.251, 4.171, 6.972]]}}, "structure_relaxed_by_dft": {"cubic_cell_side_angstrom": 10.693, "positions_angstrom": {"Al": [[5.62, 5.475, 7.668], [5.835, 4.191, 10.508], [2.272, 5.049, 4.34], [1.451, 6.732, 7.176], [7.016, 4.78, 4.116], [8.64, 8.471, 0.272], [5.502, 8.306, 0.577], [0.179, 0.707, 4.31], [4.63, 5.53, 2.355], [4.654, 9.951, 8.868], [0.08, 3.999, 0.772], [10.127, 6.818, 2.383], [2.83, 4.388, 0.279], [7.987, 1.896, 5.669], [7.08, 1.652, 8.826], [1.962, 1.3, 6.85]], "O": [[4.009, 1.324, 2.266], [8.471, 1.35, 9.95], [7.027, 8.094, 10.471], [5.445, 4.419, 3.431], [1.521, 1.4, 5.191], [9.299, 3.156, 1.293], [9.572, 10.079, 8.493], [5.869, 2.818, 9.429], [10.526, 5.664, 1.174], [5.438, 7.021, 1.835], [0.595, 4.426, 4.051], [0.907, 7.839, 2.226], [8.529, 8.434, 6.795], [6.718, 3.044, 1.323], [8.75, 7.687, 1.803], [9.911, 4.825, 6.217], [7.076, 0.397, 5.449], [7.594, 3.524, 5.134], [1.378, 6.254, 5.438], [5.983, 0.326, 8.653], [0.0, 9.684, 4.299], [8.035, 5.033, 2.682], [1.713, 3.537, 1.344], [6.954, 6.422, 4.628], [5.346, 7.084, 6.938], [4.452, 4.404, 0.952], [3.612, 8.004, 5.046], [1.481, 8.984, 10.001], [2.98, 7.443, 7.598], [3.022, 3.839, 5.242], [7.496, 4.945, 0.036], [7.262, 0.938, 2.883], [5.369, 9.844, 1.376], [9.337, 10.059, 0.486], [2.742, 3.441, 9.448], [3.317, 0.291, 9.572], [4.453, 9.572, 7.079], [0.59, 0.93, 2.582], [0.228, 7.89, 7.38], [5.132, 4.119, 6.762], [1.513, 5.245, 7.991], [4.521, 8.487, 9.822], [7.905, 2.278, 7.405], [0.576, 0.761, 9.959], [5.222, 10.252, 3.897], [9.609, 1.672, 5.068], [9.292, 7.69, 9.444], [7.631, 9.052, 3.904], [2.947, 9.594, 2.555], [1.649, 10.55, 7.723], [9.815, 6.727, 4.155], [5.203, 5.497, 9.355], [7.39, 5.687, 7.728], [0.141, 3.822, 9.739], [2.519, 6.057, 10.647], [5.049, 2.085, 4.931], [3.07, 5.909, 3.073], [3.666, 1.899, 7.013], [1.044, 2.695, 7.479]], "Si": [[1.747, 10.41, 9.334], [9.715, 0.262, 9.856], [4.252, 3.078, 5.923], [9.611, 8.505, 8.032], [1.303, 3.812, 8.647], [4.073, 8.051, 6.538], [10.585, 5.592, 4.992], [6.881, 10.464, 3.935], [7.978, 4.113, 1.38], [4.334, 10.41, 2.475]], "Zn": [[7.146, 7.379, 2.938], [4.124, 2.072, 8.997], [8.135, 1.382, 1.261], [2.7, 7.858, 3.393], [5.521, 2.469, 2.951], [9.297, 8.686, 4.968], [7.209, 7.22, 6.278], [2.16, 1.857, 2.159], [3.678, 6.818, 9.36], [7.65, 6.457, 9.507], [1.265, 7.388, 0.339], [0.227, 3.036, 5.647], [5.069, 0.359, 5.939], [0.829, 9.731, 2.405], [8.239, 4.168, 6.974]]}}, "run_times": ["melt and quench on the learned potential PET-MAD-S 1.6 (with VASP's single points, to correct its pressure), 4 runs (100 atoms): 6,218 to 9,581 s each on 4 vCPUs (AMD EPYC).", "r²SCAN+rVV10 relaxation in VASP, 6 runs (97 to 102 atoms): 524 to 2,001 s each on 16 vCPUs (AMD EPYC, Intel Xeon).", "r²SCAN response to a field in VASP, 4 runs (100 to 102 atoms): 1,202 to 1,658 s each on 16 vCPUs (AMD EPYC, Intel Xeon).", "r²SCAN+rVV10 force constants in VASP, 4 runs (100 to 102 atoms): 963 to 1,783 s each on 16 vCPUs (AMD EPYC, Intel Xeon).", "r²SCAN+rVV10 elastic constants in VASP, 5 runs (97 to 102 atoms): 1,878 to 2,167 s each on 16 vCPUs (AMD EPYC, Intel Xeon).", "HSE06 levels in VASP, 4 runs (100 to 102 atoms): 111 to 194 s each on 16 vCPUs (AMD EPYC, Intel Xeon).", "r²SCAN optical spectrum in VASP, 4 runs (100 to 102 atoms): 404 to 962 s each on 16 vCPUs (AMD EPYC).", "melt and quench on the learned potential PET-MAD-S 1.6 (with VASP's single points, to correct its pressure), 2 runs (97 to 102 atoms): 2,617 to 3,135 s each on 16 vCPUs (AMD EPYC).", "r²SCAN+rVV10 elastic constants in VASP, with no result: 2,189 s on 16 vCPUs (AMD EPYC)."]}